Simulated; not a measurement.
{"series": "Gases in amorphous Hf₂Si₂O₅N₂", "what_changes": "the gas", "about": "These values are gathered from the members' own records, and the series may have further members that aren't given here. A pair of members is compared in the methods that have both. The methods disagree on it if two put it in opposite orders, each by more than any stated margin, and it's otherwise too close to tell if one is within that margin. Signs are counted likewise. A percentage is null where the mean size is within the margin. Agreement between methods doesn't show that they're right.", "quantities": [{"quantity": "the energy of solution at the lowest site, above the free gas, in eV", "methods_and_checks": ["Plane-wave PAW DFT in VASP 6.6.1, at Γ, as medians over up to five periodic amorphous cells of about 100 to 150 atoms, each with one whole, neutral molecule or atom of the gas. The cells were quenched by a learned potential, or built by bond switching with an assumed chemistry, and then relaxed by DFT. A learned potential proposed the sites and paths, with N₂ standing in for O₂ and NO, and r²SCAN+rVV10 converged those that decide. The other methods are single points at its structures, and r²SCAN alone lacks long-range dispersion. There is no zero-point or thermal term. Only the whole gas is followed. One that reacts with a film may be held more tightly, or pass through in another form, which these values leave out. r²SCAN+rVV10's medians, with zero-point energy, were compared with measurements by marks that were set beforehand. For He, Ne, H₂, O₂, Ar and N₂ in plain, melt-quenched amorphous SiO₂ they're 0.07 eV from silica glass's heats of solution on average, and five bind too strongly. That passes the mark of 0.1 eV, but is 64% of their mean size, so it shows little more than that they're small. SiO₂ of ordinary density that was built by bond switching does the same. No other member was checked."], "members": [{"member": "He", "note": "In 5 of 5 cells, r²SCAN+rVV10 gives 0.06, -0.05, 0.02, -0.01 and -0.03. Doubts: a relaxation is unfinished.", "r²SCAN+rVV10": -0.01, "rev-vdW-DF2": 0.0, "PBE0-D3(BJ)": -0.02, "r²SCAN": 0.04}, {"member": "Ar", "note": "In 5 of 5 cells, r²SCAN+rVV10 gives 0.84, -0.35, 0.33, 0.16 and 0.06. Doubts: a relaxation failed.", "r²SCAN+rVV10": 0.16, "rev-vdW-DF2": 0.31, "PBE0-D3(BJ)": 0.22, "r²SCAN": 0.46}, {"member": "H₂", "note": "In 5 of 5 cells, r²SCAN+rVV10 gives 0.02, -0.29, -0.01, -0.12 and -0.11.", "r²SCAN+rVV10": -0.11, "rev-vdW-DF2": -0.02, "PBE0-D3(BJ)": -0.14, "r²SCAN": 0.0}, {"member": "H₂O", "note": "In 5 of 5 cells, r²SCAN+rVV10 gives -0.90, -1.84, -0.89, -1.35 and -1.32. Doubts: the gas sometimes reacted with the film in the learned potential.", "r²SCAN+rVV10": -1.32, "rev-vdW-DF2": -1.09, "PBE0-D3(BJ)": -1.17, "r²SCAN": -1.07}, {"member": "N₂", "note": "In 5 of 5 cells, r²SCAN+rVV10 gives 0.87, -0.57, 0.26, 0.04 and 0.02.", "r²SCAN+rVV10": 0.04, "rev-vdW-DF2": 0.18, "PBE0-D3(BJ)": 0.14, "r²SCAN": 0.38}, {"member": "O₂", "note": "In 5 of 5 cells, r²SCAN+rVV10 gives 0.56, -0.53, 0.02, 0.00 and -0.09. Doubts: the gas is partly an ion; spin has passed to the film.", "r²SCAN+rVV10": 0.0, "rev-vdW-DF2": 0.1, "PBE0-D3(BJ)": 0.2, "r²SCAN": 0.33}], "agreement": {"margin": 0.05, "all methods but r²SCAN": {"on_each_member's_sign": {"agree": 2, "disagree": 0, "too_close_to_tell": 4}, "on_each_pair's_order": {"agree": 10, "disagree": 1, "too_close_to_tell": 4}}, "all methods": {"on_each_member's_sign": {"agree": 2, "disagree": 0, "too_close_to_tell": 4}, "on_each_pair's_order": {"agree": 10, "disagree": 1, "too_close_to_tell": 4}}, "rev-vdW-DF2 against r²SCAN+rVV10": {"on_each_member's_sign": {"agree": 2, "disagree": 0, "too_close_to_tell": 4}, "on_each_pair's_order": {"agree": 11, "disagree": 0, "too_close_to_tell": 4}, "mean_difference": 0.12, "mean_absolute_difference_as_percent_of_the_mean_size": 43.9, "mean_absolute_difference_in_changes_between_members_as_percent_of_their_mean_size": 16.8}, "PBE0-D3(BJ) against r²SCAN+rVV10": {"on_each_member's_sign": {"agree": 3, "disagree": 0, "too_close_to_tell": 3}, "on_each_pair's_order": {"agree": 11, "disagree": 0, "too_close_to_tell": 4}, "mean_difference": 0.0783, "mean_absolute_difference_as_percent_of_the_mean_size": 33.5, "mean_absolute_difference_in_changes_between_members_as_percent_of_their_mean_size": 21.2}, "r²SCAN against r²SCAN+rVV10": {"on_each_member's_sign": {"agree": 2, "disagree": 0, "too_close_to_tell": 4}, "on_each_pair's_order": {"agree": 11, "disagree": 0, "too_close_to_tell": 4}, "mean_difference": 0.23, "mean_absolute_difference_as_percent_of_the_mean_size": 84.1, "mean_absolute_difference_in_changes_between_members_as_percent_of_their_mean_size": 27.5}}}, {"quantity": "the barrier to permeation, which is the highest energy on the lowest endless path minus the free gas's, in eV", "methods_and_checks": ["Plane-wave PAW DFT in VASP 6.6.1, at Γ, as medians over up to five periodic amorphous cells of about 100 to 150 atoms, each with one whole, neutral molecule or atom of the gas. The cells were quenched by a learned potential, or built by bond switching with an assumed chemistry, and then relaxed by DFT. A learned potential proposed the sites and paths, with N₂ standing in for O₂ and NO, and r²SCAN+rVV10 converged those that decide. The other methods are single points at its structures, and r²SCAN alone lacks long-range dispersion. There is no zero-point or thermal term. Only the whole gas is followed. One that reacts with a film may be held more tightly, or pass through in another form, which these values leave out. r²SCAN+rVV10's medians, with zero-point energy, were compared with measurements by marks that were set beforehand. Plain, melt-quenched amorphous SiO₂ passes, against silica glass. For He, Ne, H₂, O₂, Ar and N₂ the barriers to diffusion are off by 0.11 eV (14%) on average, and the permeabilities, at 200 to 1,000 °C, by a factor of 5. With Kr too, the permeabilities' activation energies are off by 0.16 eV (19%). Ar's barriers are too high, and O₂'s and N₂'s too low. SiO₂ of ordinary density that was built by bond switching is too open: its permeabilities are about 30 times too high, and their activation energies just miss their mark of 25%. A looser set of four barriers to diffusion, whose real films may differ from these cells, is off by 44%, and misses its mark of 35%. He's in amorphous ZrSiO₄ is within 1%, and water's is too low by under 10% in SiO₂ and by about a quarter in porous SiCOH, but H₂'s in hydrogenated carbon is six times too high. Against membranes that probably have pores or defects, with no mark, the activation energies of He and H₂ in SiC:H are six to eight times too high, and in the most methylated SiCOH, He's is about 20% too high and CO₂'s a third of the measured one. So a deposited film may pass a gas far more easily than these cells do. No other member was checked."], "members": [{"member": "He", "note": "In 5 of 5 cells, r²SCAN+rVV10 gives 1.64, 1.36, 0.56, 0.85 and 0.60. Doubts: a relaxation is unfinished.", "r²SCAN+rVV10": 0.85, "rev-vdW-DF2": 0.92, "PBE0-D3(BJ)": 0.81, "r²SCAN": 0.9}, {"member": "Ar", "note": "In 5 of 5 cells, r²SCAN+rVV10 gives 4.38, 4.53, 3.06, 3.38 and 2.96. Doubts: a relaxation failed.", "r²SCAN+rVV10": 3.38, "rev-vdW-DF2": 3.37, "PBE0-D3(BJ)": 3.51, "r²SCAN": 3.7}, {"member": "H₂", "note": "In 5 of 5 cells, r²SCAN+rVV10 gives 1.65, 1.67, 0.90, 1.01 and 0.76. Doubts: a relaxation failed; a cell's highest top wasn't reached.", "r²SCAN+rVV10": 1.01, "rev-vdW-DF2": 1.08, "PBE0-D3(BJ)": 0.97, "r²SCAN": 1.12}, {"member": "H₂O", "note": "In 4 of 5 cells, r²SCAN+rVV10 gives 2.13, 2.75, 0.92 and 1.39. Doubts: the gas sometimes reacted with the film in DFT; the cells with no path may be the higher ones; in DFT the gas reacts on its path; a lower path may have been missed.", "r²SCAN+rVV10": 1.76, "rev-vdW-DF2": 1.86, "PBE0-D3(BJ)": 1.89, "r²SCAN": 2.05}, {"member": "N₂", "note": "In 5 of 5 cells, r²SCAN+rVV10 gives 3.92, 3.72, 2.50, 2.62 and 2.65. Doubts: the gas sometimes reacted with the film in DFT; a cell's value is only a lower bound; the gas is partly an ion.", "r²SCAN+rVV10": 2.65, "rev-vdW-DF2": 2.81, "PBE0-D3(BJ)": 2.99, "r²SCAN": 3.0}, {"member": "O₂", "note": "In 4 of 5 cells, r²SCAN+rVV10 gives 2.26, 1.79, 2.37 and 2.63. Doubts: the gas often reacted with the film in DFT; the cells with no path may be the higher ones; a relaxation failed; the gas is partly an ion; spin has passed to the film.", "r²SCAN+rVV10": 2.32, "rev-vdW-DF2": 2.29, "PBE0-D3(BJ)": 2.83, "r²SCAN": 2.68}], "agreement": {"margin": 0.05, "all methods but r²SCAN": {"on_each_member's_sign": {"agree": 6, "disagree": 0}, "on_each_pair's_order": {"agree": 15, "disagree": 0}}, "all methods": {"on_each_member's_sign": {"agree": 6, "disagree": 0}, "on_each_pair's_order": {"agree": 15, "disagree": 0}}, "rev-vdW-DF2 against r²SCAN+rVV10": {"on_each_member's_sign": {"agree": 6, "disagree": 0}, "on_each_pair's_order": {"agree": 15, "disagree": 0}, "mean_difference": 0.06, "mean_absolute_difference_as_percent_of_the_mean_size": 3.7, "mean_absolute_difference_in_changes_between_members_as_percent_of_their_mean_size": 7.1}, "PBE0-D3(BJ) against r²SCAN+rVV10": {"on_each_member's_sign": {"agree": 6, "disagree": 0}, "on_each_pair's_order": {"agree": 15, "disagree": 0}, "mean_difference": 0.172, "mean_absolute_difference_as_percent_of_the_mean_size": 9.9, "mean_absolute_difference_in_changes_between_members_as_percent_of_their_mean_size": 21.5}, "r²SCAN against r²SCAN+rVV10": {"on_each_member's_sign": {"agree": 6, "disagree": 0}, "on_each_pair's_order": {"agree": 15, "disagree": 0}, "mean_difference": 0.247, "mean_absolute_difference_as_percent_of_the_mean_size": 12.4, "mean_absolute_difference_in_changes_between_members_as_percent_of_their_mean_size": 12.7}}}, {"quantity": "the barrier to diffusion, which is the highest energy on the lowest endless path minus the lowest site's, in eV", "methods_and_checks": ["Plane-wave PAW DFT in VASP 6.6.1, at Γ, as medians over up to five periodic amorphous cells of about 100 to 150 atoms, each with one whole, neutral molecule or atom of the gas. The cells were quenched by a learned potential, or built by bond switching with an assumed chemistry, and then relaxed by DFT. A learned potential proposed the sites and paths, with N₂ standing in for O₂ and NO, and r²SCAN+rVV10 converged those that decide. The other methods are single points at its structures, and r²SCAN alone lacks long-range dispersion. There is no zero-point or thermal term. Only the whole gas is followed. One that reacts with a film may be held more tightly, or pass through in another form, which these values leave out. r²SCAN+rVV10's medians, with zero-point energy, were compared with measurements by marks that were set beforehand. Plain, melt-quenched amorphous SiO₂ passes, against silica glass. For He, Ne, H₂, O₂, Ar and N₂ the barriers to diffusion are off by 0.11 eV (14%) on average, and the permeabilities, at 200 to 1,000 °C, by a factor of 5. With Kr too, the permeabilities' activation energies are off by 0.16 eV (19%). Ar's barriers are too high, and O₂'s and N₂'s too low. SiO₂ of ordinary density that was built by bond switching is too open: its permeabilities are about 30 times too high, and their activation energies just miss their mark of 25%. A looser set of four barriers to diffusion, whose real films may differ from these cells, is off by 44%, and misses its mark of 35%. He's in amorphous ZrSiO₄ is within 1%, and water's is too low by under 10% in SiO₂ and by about a quarter in porous SiCOH, but H₂'s in hydrogenated carbon is six times too high. Against membranes that probably have pores or defects, with no mark, the activation energies of He and H₂ in SiC:H are six to eight times too high, and in the most methylated SiCOH, He's is about 20% too high and CO₂'s a third of the measured one. So a deposited film may pass a gas far more easily than these cells do. No other member was checked."], "members": [{"member": "He", "note": "In 5 of 5 cells, r²SCAN+rVV10 gives 1.58, 1.41, 0.55, 0.86 and 0.63. Doubts: a relaxation is unfinished.", "r²SCAN+rVV10": 0.86, "rev-vdW-DF2": 0.92, "PBE0-D3(BJ)": 0.83, "r²SCAN": 0.86}, {"member": "Ar", "note": "In 5 of 5 cells, r²SCAN+rVV10 gives 3.54, 4.88, 2.73, 3.22 and 2.89. Doubts: a relaxation failed.", "r²SCAN+rVV10": 3.22, "rev-vdW-DF2": 3.06, "PBE0-D3(BJ)": 3.29, "r²SCAN": 3.24}, {"member": "H₂", "note": "In 5 of 5 cells, r²SCAN+rVV10 gives 1.64, 1.96, 0.91, 1.13 and 0.87. Doubts: a relaxation failed; a cell's highest top wasn't reached.", "r²SCAN+rVV10": 1.13, "rev-vdW-DF2": 1.1, "PBE0-D3(BJ)": 1.12, "r²SCAN": 1.12}, {"member": "H₂O", "note": "In 4 of 5 cells, r²SCAN+rVV10 gives 3.03, 4.59, 1.81 and 2.74. Doubts: the gas sometimes reacted with the film in DFT; the cells with no path may be the higher ones; in DFT the gas reacts on its path; a lower path may have been missed.", "r²SCAN+rVV10": 2.89, "rev-vdW-DF2": 2.75, "PBE0-D3(BJ)": 2.93, "r²SCAN": 2.91}, {"member": "N₂", "note": "In 5 of 5 cells, r²SCAN+rVV10 gives 3.05, 4.29, 2.24, 2.58 and 2.64. Doubts: the gas sometimes reacted with the film in DFT; a cell's value is only a lower bound; the gas is partly an ion.", "r²SCAN+rVV10": 2.64, "rev-vdW-DF2": 2.63, "PBE0-D3(BJ)": 2.85, "r²SCAN": 2.66}, {"member": "O₂", "note": "In 4 of 5 cells, r²SCAN+rVV10 gives 2.79, 1.78, 2.37 and 2.71. Doubts: the gas often reacted with the film in DFT; the cells with no path may be the higher ones; a relaxation failed; the gas is partly an ion; spin has passed to the film.", "r²SCAN+rVV10": 2.54, "rev-vdW-DF2": 2.43, "PBE0-D3(BJ)": 2.48, "r²SCAN": 2.57}], "agreement": {"margin": 0.05, "all methods but r²SCAN": {"on_each_member's_sign": {"agree": 6, "disagree": 0}, "on_each_pair's_order": {"agree": 15, "disagree": 0}}, "all methods": {"on_each_member's_sign": {"agree": 6, "disagree": 0}, "on_each_pair's_order": {"agree": 15, "disagree": 0}}, "rev-vdW-DF2 against r²SCAN+rVV10": {"on_each_member's_sign": {"agree": 6, "disagree": 0}, "on_each_pair's_order": {"agree": 15, "disagree": 0}, "mean_difference": -0.065, "mean_absolute_difference_as_percent_of_the_mean_size": 3.8, "mean_absolute_difference_in_changes_between_members_as_percent_of_their_mean_size": 9.1}, "PBE0-D3(BJ) against r²SCAN+rVV10": {"on_each_member's_sign": {"agree": 6, "disagree": 0}, "on_each_pair's_order": {"agree": 15, "disagree": 0}, "mean_difference": 0.0367, "mean_absolute_difference_as_percent_of_the_mean_size": 3.2, "mean_absolute_difference_in_changes_between_members_as_percent_of_their_mean_size": 9.9}, "r²SCAN against r²SCAN+rVV10": {"on_each_member's_sign": {"agree": 6, "disagree": 0}, "on_each_pair's_order": {"agree": 15, "disagree": 0}, "mean_difference": 0.0133, "mean_absolute_difference_as_percent_of_the_mean_size": 0.8, "mean_absolute_difference_in_changes_between_members_as_percent_of_their_mean_size": 1.5}}}]}